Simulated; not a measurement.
{"series": "Dopants on 3.12% of the As sites of BAs (1.1×10²¹ cm⁻³)", "what_changes": "the dopant", "about": "These values are gathered from the members' own records, and the series may have further members that aren't given here. A pair of members is compared in the methods that have both. The methods disagree on it if two put it in opposite orders, each by more than any stated margin, and it's otherwise too close to tell if one is within that margin. Signs are counted likewise. A percentage is null where the mean size is within the margin. Agreement between methods doesn't show that they're right.", "quantities": [{"quantity": "free electrons for each dopant, with holes negative", "methods_and_checks": ["Plane-wave PAW calculations in VASP 6.6.1 (our patched build) of ordered supercells with the undoped lattice, on r²SCAN's structures (with rVV10 in a layered host), with no spin–orbit coupling. Our own script unfolds their bands onto the host's."], "members": [{"member": "C", "HSE06": -1.0, "r²SCAN": -1.0, "TASK": -1.0, "LAK": -1.0}, {"member": "O", "note": "It lowers its site's symmetry to the point group mm2. Another site or form lies close, and the other methods might prefer it. In HSE06, r²SCAN, TASK and LAK it has a moment. In HSE06, r²SCAN and LAK a band edge isn't well defined. In TASK other states lie between the host's edges, so the cell's own gap is narrower.", "HSE06": 0.0, "r²SCAN": 0.0, "TASK": 0.0, "LAK": 0.0}, {"member": "Si", "HSE06": -1.0, "r²SCAN": -1.0, "TASK": -1.0, "LAK": -1.0}, {"member": "S", "HSE06": 1.0, "r²SCAN": 1.0, "TASK": 1.0, "LAK": 1.0}, {"member": "Ge", "HSE06": -1.0, "r²SCAN": -1.0, "TASK": -1.0, "LAK": -1.0}, {"member": "Se", "HSE06": 1.0, "r²SCAN": 1.0, "TASK": 1.0, "LAK": 1.0}, {"member": "Te", "HSE06": 1.0, "r²SCAN": 1.0, "TASK": 1.0, "LAK": 1.0}], "agreement": {"margin": 0.15, "all methods": {"on_each_member's_sign": {"agree": 6, "disagree": 0, "too_close_to_tell": 1}, "on_each_pair's_order": {"agree": 15, "disagree": 0, "too_close_to_tell": 6}}, "r²SCAN against HSE06": {"on_each_member's_sign": {"agree": 6, "disagree": 0, "too_close_to_tell": 1}, "on_each_pair's_order": {"agree": 15, "disagree": 0, "too_close_to_tell": 6}, "mean_difference": 0.0, "mean_absolute_difference_as_percent_of_the_mean_size": 0.0, "mean_absolute_difference_in_changes_between_members_as_percent_of_their_mean_size": 0.0}, "TASK against HSE06": {"on_each_member's_sign": {"agree": 6, "disagree": 0, "too_close_to_tell": 1}, "on_each_pair's_order": {"agree": 15, "disagree": 0, "too_close_to_tell": 6}, "mean_difference": 0.0, "mean_absolute_difference_as_percent_of_the_mean_size": 0.0, "mean_absolute_difference_in_changes_between_members_as_percent_of_their_mean_size": 0.0}, "LAK against HSE06": {"on_each_member's_sign": {"agree": 6, "disagree": 0, "too_close_to_tell": 1}, "on_each_pair's_order": {"agree": 15, "disagree": 0, "too_close_to_tell": 6}, "mean_difference": 0.0, "mean_absolute_difference_as_percent_of_the_mean_size": 0.0, "mean_absolute_difference_in_changes_between_members_as_percent_of_their_mean_size": 0.0}}}, {"quantity": "the change in the gap between the host's band edges, at the undoped lattice, in eV", "methods_and_checks": ["Plane-wave PAW calculations in VASP 6.6.1 (our patched build) of ordered supercells with the undoped lattice, on r²SCAN's structures (with rVV10 in a layered host), with no spin–orbit coupling. Our own script unfolds their bands onto the host's. None of these functionals has the carriers' dynamical screening, which narrows a real doped crystal's gap, and only the hybrid has part of their exchange. The gap's narrowing by carriers missed our check: for Si in β-Ga₂O₃ and Zn in GaAs, HSE06 gave only about 12% of that inferred from measurements, and the meta-GGAs about 5%. For 11 isovalent dopants in tetrahedral hosts and In₂O₃, HSE06's change of gap, with the lattice free, always had the measured sign, and a median error of 0.02 eV, or 18% (15 to 34% in the meta-GGAs). It missed our check on the differences between one host's dopants. The array's shape matters. For 147 dopants in two shapes of cell, scaled to one concentration, r²SCAN's change of gap differed by a median of 0.012 eV (28% of it), and for one in ten by over 0.04 eV, or more than its own size. The edges are the host's own, at Γ and at 0.80 of the way from Γ to X, and each is the mean of any states that the dopant splits, at one k-point of the cell. Its own states, a split-off one or another valley may lie further into the gap."], "members": [{"member": "C", "HSE06": -0.039, "r²SCAN": -0.004, "TASK": -0.001, "LAK": -0.011}, {"member": "O", "note": "It lowers its site's symmetry to the point group mm2. Another site or form lies close, and the other methods might prefer it. In HSE06, r²SCAN, TASK and LAK it has a moment. In HSE06, r²SCAN and LAK a band edge isn't well defined. In TASK other states lie between the host's edges, so the cell's own gap is narrower.", "TASK": 0.176}, {"member": "Si", "HSE06": -0.083, "r²SCAN": -0.049, "TASK": -0.056, "LAK": -0.052}, {"member": "S", "HSE06": -0.03, "r²SCAN": -0.021, "TASK": -0.029, "LAK": -0.029}, {"member": "Ge", "HSE06": -0.101, "r²SCAN": -0.067, "TASK": -0.073, "LAK": -0.071}, {"member": "Se", "HSE06": -0.037, "r²SCAN": -0.022, "TASK": -0.026, "LAK": -0.028}, {"member": "Te", "HSE06": -0.062, "r²SCAN": -0.041, "TASK": -0.053, "LAK": -0.048}], "agreement": {"margin": 0.01, "all methods": {"on_each_member's_sign": {"agree": 5, "disagree": 0, "too_close_to_tell": 1}, "on_each_pair's_order": {"agree": 11, "disagree": 0, "too_close_to_tell": 4}}, "HSE06 against TASK": {"on_each_member's_sign": {"agree": 5, "disagree": 0, "too_close_to_tell": 1}, "on_each_pair's_order": {"agree": 11, "disagree": 0, "too_close_to_tell": 4}, "mean_difference": -0.019, "mean_absolute_difference_as_percent_of_the_mean_size": 47.9, "mean_absolute_difference_in_changes_between_members_as_percent_of_their_mean_size": 54.4}, "r²SCAN against TASK": {"on_each_member's_sign": {"agree": 5, "disagree": 0, "too_close_to_tell": 1}, "on_each_pair's_order": {"agree": 13, "disagree": 0, "too_close_to_tell": 2}, "mean_difference": 0.00567, "mean_absolute_difference_as_percent_of_the_mean_size": 16.8, "mean_absolute_difference_in_changes_between_members_as_percent_of_their_mean_size": 18.6}, "LAK against TASK": {"on_each_member's_sign": {"agree": 5, "disagree": 0, "too_close_to_tell": 1}, "on_each_pair's_order": {"agree": 13, "disagree": 0, "too_close_to_tell": 2}, "mean_difference": -0.000167, "mean_absolute_difference_as_percent_of_the_mean_size": 9.7, "mean_absolute_difference_in_changes_between_members_as_percent_of_their_mean_size": 20.0}}}, {"quantity": "the change in the gap once the lattice is free, in eV", "methods_and_checks": ["Plane-wave PAW calculations in VASP 6.6.1 (our patched build) of ordered supercells with the undoped lattice, on r²SCAN's structures (with rVV10 in a layered host), with no spin–orbit coupling. Our own script unfolds their bands onto the host's. None of these functionals has the carriers' dynamical screening, which narrows a real doped crystal's gap, and only the hybrid has part of their exchange. The gap's narrowing by carriers missed our check: for Si in β-Ga₂O₃ and Zn in GaAs, HSE06 gave only about 12% of that inferred from measurements, and the meta-GGAs about 5%. For 11 isovalent dopants in tetrahedral hosts and In₂O₃, HSE06's change of gap, with the lattice free, always had the measured sign, and a median error of 0.02 eV, or 18% (15 to 34% in the meta-GGAs). It missed our check on the differences between one host's dopants. The array's shape matters. For 147 dopants in two shapes of cell, scaled to one concentration, r²SCAN's change of gap differed by a median of 0.012 eV (28% of it), and for one in ten by over 0.04 eV, or more than its own size. The edges are the host's own, at Γ and at 0.80 of the way from Γ to X, and each is the mean of any states that the dopant splits, at one k-point of the cell. Its own states, a split-off one or another valley may lie further into the gap. To that is added the undoped host's change of gap, in r²SCAN, under the strain that would free the doped cell."], "members": [{"member": "C", "HSE06": -0.059, "r²SCAN": -0.024, "TASK": -0.02, "LAK": -0.03}, {"member": "O", "note": "It lowers its site's symmetry to the point group mm2. Another site or form lies close, and the other methods might prefer it. In HSE06, r²SCAN, TASK and LAK it has a moment. In HSE06, r²SCAN and LAK a band edge isn't well defined. In TASK other states lie between the host's edges, so the cell's own gap is narrower.", "TASK": 0.173}, {"member": "Si", "HSE06": -0.086, "r²SCAN": -0.052, "TASK": -0.058, "LAK": -0.054}, {"member": "S", "HSE06": -0.035, "r²SCAN": -0.026, "TASK": -0.034, "LAK": -0.034}, {"member": "Ge", "HSE06": -0.101, "r²SCAN": -0.067, "TASK": -0.073, "LAK": -0.071}, {"member": "Se", "HSE06": -0.036, "r²SCAN": -0.021, "TASK": -0.024, "LAK": -0.027}, {"member": "Te", "HSE06": -0.052, "r²SCAN": -0.031, "TASK": -0.043, "LAK": -0.038}], "agreement": {"margin": 0.01, "all methods": {"on_each_member's_sign": {"agree": 6, "disagree": 0}, "on_each_pair's_order": {"agree": 9, "disagree": 1, "too_close_to_tell": 5}}, "HSE06 against TASK": {"on_each_member's_sign": {"agree": 6, "disagree": 0}, "on_each_pair's_order": {"agree": 10, "disagree": 1, "too_close_to_tell": 4}, "mean_difference": -0.0195, "mean_absolute_difference_as_percent_of_the_mean_size": 46.4, "mean_absolute_difference_in_changes_between_members_as_percent_of_their_mean_size": 69.9}, "r²SCAN against TASK": {"on_each_member's_sign": {"agree": 6, "disagree": 0}, "on_each_pair's_order": {"agree": 9, "disagree": 0, "too_close_to_tell": 6}, "mean_difference": 0.00517, "mean_absolute_difference_as_percent_of_the_mean_size": 15.5, "mean_absolute_difference_in_changes_between_members_as_percent_of_their_mean_size": 25.3}, "LAK against TASK": {"on_each_member's_sign": {"agree": 6, "disagree": 0}, "on_each_pair's_order": {"agree": 10, "disagree": 0, "too_close_to_tell": 5}, "mean_difference": -0.000333, "mean_absolute_difference_as_percent_of_the_mean_size": 9.5, "mean_absolute_difference_in_changes_between_members_as_percent_of_their_mean_size": 26.1}}}, {"quantity": "the Fermi level's depth into the valence band, in eV", "methods_and_checks": ["Plane-wave PAW calculations in VASP 6.6.1 (our patched build) of ordered supercells with the undoped lattice, on r²SCAN's structures (with rVV10 in a layered host), with no spin–orbit coupling. Our own script unfolds their bands onto the host's. The rise of the absorption edge, or of the Fermi level over the valence edge, missed our check: for 10 donors in oxides and GaN, HSE06's was always above the measured one, by a median of 0.24 eV, or 82%, and the meta-GGAs' by 0.23 to 0.29 eV. It had the right order in 39 of the 41 pairs of one lab's samples that differ by over 0.05 eV. Between two shapes of cell, for 120 donors and acceptors in r²SCAN, the dopant's effect on the Fermi level differed by a median of 0.006 eV (2% of its depth), and for one in ten by over 0.04 eV (9%). Its effect on the mass differed by under 4% of the mass for nine in ten."], "members": [{"member": "C", "HSE06": 0.377, "r²SCAN": 0.376, "TASK": 0.424, "LAK": 0.372}, {"member": "Si", "HSE06": 0.38, "r²SCAN": 0.377, "TASK": 0.427, "LAK": 0.373}, {"member": "Ge", "HSE06": 0.378, "r²SCAN": 0.377, "TASK": 0.427, "LAK": 0.371}], "agreement": {"margin": 0.03, "all methods": {"on_each_member's_sign": {"agree": 3, "disagree": 0}, "on_each_pair's_order": {"agree": 0, "disagree": 0, "too_close_to_tell": 3}}, "r²SCAN against HSE06": {"on_each_member's_sign": {"agree": 3, "disagree": 0}, "on_each_pair's_order": {"agree": 0, "disagree": 0, "too_close_to_tell": 3}, "mean_difference": -0.00167, "mean_absolute_difference_as_percent_of_the_mean_size": 0.4, "mean_absolute_difference_in_changes_between_members_as_percent_of_their_mean_size": null}, "TASK against HSE06": {"on_each_member's_sign": {"agree": 3, "disagree": 0}, "on_each_pair's_order": {"agree": 0, "disagree": 0, "too_close_to_tell": 3}, "mean_difference": 0.0477, "mean_absolute_difference_as_percent_of_the_mean_size": 12.6, "mean_absolute_difference_in_changes_between_members_as_percent_of_their_mean_size": null}, "LAK against HSE06": {"on_each_member's_sign": {"agree": 3, "disagree": 0}, "on_each_pair's_order": {"agree": 0, "disagree": 0, "too_close_to_tell": 3}, "mean_difference": -0.00633, "mean_absolute_difference_as_percent_of_the_mean_size": 1.7, "mean_absolute_difference_in_changes_between_members_as_percent_of_their_mean_size": null}}}, {"quantity": "the holes' optical mass, in free electron masses", "methods_and_checks": ["Plane-wave PAW calculations in VASP 6.6.1 (our patched build) of ordered supercells with the undoped lattice, on r²SCAN's structures (with rVV10 in a layered host), with no spin–orbit coupling. Our own script unfolds their bands onto the host's. The masses missed our check against measured plasma energies: for 10 pairs of host and dopant, HSE06's median error was 32%, and the meta-GGAs' 19 to 34%. In HSE06, Mo in In₂O₃ got no mass, and counts as a miss. P in Ge was within 1%, Sn in In₂O₃ about 10% too light, C in GaAs 45% too heavy, and Nb in SrTiO₃ 65% too light. Two labs' masses for Al in ZnO themselves differ by a factor of 1.8. Between two shapes of cell, for 120 donors and acceptors in r²SCAN, the dopant's effect on the Fermi level differed by a median of 0.006 eV (2% of its depth), and for one in ten by over 0.04 eV (9%). Its effect on the mass differed by under 4% of the mass for nine in ten."], "members": [{"member": "C", "HSE06": 0.35, "r²SCAN": 0.348, "TASK": 0.312, "LAK": 0.358}, {"member": "Si", "HSE06": 0.35, "r²SCAN": 0.349, "TASK": 0.312, "LAK": 0.359}, {"member": "Ge", "HSE06": 0.349, "r²SCAN": 0.348, "TASK": 0.311, "LAK": 0.358}], "agreement": {"margin": 0.02, "all methods": {"on_each_member's_sign": {"agree": 3, "disagree": 0}, "on_each_pair's_order": {"agree": 0, "disagree": 0, "too_close_to_tell": 3}}, "r²SCAN against HSE06": {"on_each_member's_sign": {"agree": 3, "disagree": 0}, "on_each_pair's_order": {"agree": 0, "disagree": 0, "too_close_to_tell": 3}, "mean_difference": -0.00133, "mean_absolute_difference_as_percent_of_the_mean_size": 0.4, "mean_absolute_difference_in_changes_between_members_as_percent_of_their_mean_size": null}, "TASK against HSE06": {"on_each_member's_sign": {"agree": 3, "disagree": 0}, "on_each_pair's_order": {"agree": 0, "disagree": 0, "too_close_to_tell": 3}, "mean_difference": -0.038, "mean_absolute_difference_as_percent_of_the_mean_size": 10.9, "mean_absolute_difference_in_changes_between_members_as_percent_of_their_mean_size": null}, "LAK against HSE06": {"on_each_member's_sign": {"agree": 3, "disagree": 0}, "on_each_pair's_order": {"agree": 0, "disagree": 0, "too_close_to_tell": 3}, "mean_difference": 0.00867, "mean_absolute_difference_as_percent_of_the_mean_size": 2.5, "mean_absolute_difference_in_changes_between_members_as_percent_of_their_mean_size": null}}}, {"quantity": "the holes' optical mass over that of the undoped host's rigid bands with as many, less one, in %", "methods_and_checks": ["Plane-wave PAW calculations in VASP 6.6.1 (our patched build) of ordered supercells with the undoped lattice, on r²SCAN's structures (with rVV10 in a layered host), with no spin–orbit coupling. Our own script unfolds their bands onto the host's. Between two shapes of cell, for 120 donors and acceptors in r²SCAN, the dopant's effect on the Fermi level differed by a median of 0.006 eV (2% of its depth), and for one in ten by over 0.04 eV (9%). Its effect on the mass differed by under 4% of the mass for nine in ten."], "members": [{"member": "C", "HSE06": 1.0, "r²SCAN": 2.0, "TASK": 2.0, "LAK": 2.0}, {"member": "Si", "HSE06": 1.0, "r²SCAN": 2.0, "TASK": 2.0, "LAK": 2.0}, {"member": "Ge", "HSE06": 0.0, "r²SCAN": 1.0, "TASK": 1.0, "LAK": 2.0}], "agreement": {"margin": 8.0, "all methods": {"on_each_member's_sign": {"agree": 0, "disagree": 0, "too_close_to_tell": 3}, "on_each_pair's_order": {"agree": 0, "disagree": 0, "too_close_to_tell": 3}}, "r²SCAN against HSE06": {"on_each_member's_sign": {"agree": 0, "disagree": 0, "too_close_to_tell": 3}, "on_each_pair's_order": {"agree": 0, "disagree": 0, "too_close_to_tell": 3}, "mean_difference": 1.0, "mean_absolute_difference_as_percent_of_the_mean_size": null, "mean_absolute_difference_in_changes_between_members_as_percent_of_their_mean_size": null}, "TASK against HSE06": {"on_each_member's_sign": {"agree": 0, "disagree": 0, "too_close_to_tell": 3}, "on_each_pair's_order": {"agree": 0, "disagree": 0, "too_close_to_tell": 3}, "mean_difference": 1.0, "mean_absolute_difference_as_percent_of_the_mean_size": null, "mean_absolute_difference_in_changes_between_members_as_percent_of_their_mean_size": null}, "LAK against HSE06": {"on_each_member's_sign": {"agree": 0, "disagree": 0, "too_close_to_tell": 3}, "on_each_pair's_order": {"agree": 0, "disagree": 0, "too_close_to_tell": 3}, "mean_difference": 1.33, "mean_absolute_difference_as_percent_of_the_mean_size": null, "mean_absolute_difference_in_changes_between_members_as_percent_of_their_mean_size": null}}}, {"quantity": "the lattice's mean linear strain over the dopants' density, in Å³", "methods_and_checks": ["r²SCAN in VASP 6.6.1 (our patched build): the stress of an ordered supercell, relaxed at the undoped lattice, over the host's stiffness. Against measured lattices, for 17 dopants in Si, Ge, diamond, GaAs, GaSb and two oxides, the median error in the strain over the dopants' density was 0.25 Å³, or 9%, with every sign right, which passed our check. In those oxides, Nb's in SrTiO₃ was 1% too large, and Sn's in In₂O₃ 37% too small. It has no layered host."], "members": [{"member": "C", "r²SCAN": -5.53}, {"member": "O", "note": "It lowers its site's symmetry to the point group mm2. Another site or form lies close, and the other methods might prefer it. In HSE06, r²SCAN, TASK and LAK it has a moment. In HSE06, r²SCAN and LAK a band edge isn't well defined. In TASK other states lie between the host's edges, so the cell's own gap is narrower.", "r²SCAN": -0.78}, {"member": "Si", "r²SCAN": -0.72}, {"member": "S", "r²SCAN": -1.36}, {"member": "Ge", "r²SCAN": -0.01}, {"member": "Se", "r²SCAN": 0.38}, {"member": "Te", "r²SCAN": 2.8}]}, {"quantity": "the scattering potential for holes, in eV Å³", "methods_and_checks": ["Plane-wave PAW calculations in VASP 6.6.1 (our patched build) of ordered supercells with the undoped lattice, on r²SCAN's structures (with rVV10 in a layered host), with no spin–orbit coupling. Our own script unfolds their bands onto the host's. The array folds host states near the valence edge onto each other, and the dopant's self-consistent potential mixes them. The scattering potential is the root-mean-square matrix element between those that first become nearly level, about 0.48 eV from the edge and 0.66 Å⁻¹ apart, times the cell's volume. Where a second band is nearly level at the same wavevector, the mean includes the element with it too, which may be zero by symmetry. In the Born approximation the rate of scattering between them goes as its square. It isn't a mobility, and says nothing of scattering between other states. It's left out where the dopant mixes them strongly with further levels. It hasn't been checked against measurements."], "members": [{"member": "C", "HSE06": 39.0, "r²SCAN": 38.0, "TASK": 40.0, "LAK": 38.0}, {"member": "Si", "HSE06": 43.0, "r²SCAN": 42.0, "TASK": 45.0, "LAK": 43.0}, {"member": "Ge", "HSE06": 58.0, "r²SCAN": 56.0, "TASK": 60.0, "LAK": 59.0}], "agreement": {"margin": 10.0, "all methods": {"on_each_member's_sign": {"agree": 3, "disagree": 0}, "on_each_pair's_order": {"agree": 2, "disagree": 0, "too_close_to_tell": 1}}, "r²SCAN against HSE06": {"on_each_member's_sign": {"agree": 3, "disagree": 0}, "on_each_pair's_order": {"agree": 2, "disagree": 0, "too_close_to_tell": 1}, "mean_difference": -1.33, "mean_absolute_difference_as_percent_of_the_mean_size": 2.9, "mean_absolute_difference_in_changes_between_members_as_percent_of_their_mean_size": 5.3}, "TASK against HSE06": {"on_each_member's_sign": {"agree": 3, "disagree": 0}, "on_each_pair's_order": {"agree": 2, "disagree": 0, "too_close_to_tell": 1}, "mean_difference": 1.67, "mean_absolute_difference_as_percent_of_the_mean_size": 3.6, "mean_absolute_difference_in_changes_between_members_as_percent_of_their_mean_size": 5.3}, "LAK against HSE06": {"on_each_member's_sign": {"agree": 3, "disagree": 0}, "on_each_pair's_order": {"agree": 2, "disagree": 0, "too_close_to_tell": 1}, "mean_difference": 0.0, "mean_absolute_difference_as_percent_of_the_mean_size": 1.4, "mean_absolute_difference_in_changes_between_members_as_percent_of_their_mean_size": 10.5}}}, {"quantity": "the Fermi level's depth into the conduction band, in eV", "methods_and_checks": ["Plane-wave PAW calculations in VASP 6.6.1 (our patched build) of ordered supercells with the undoped lattice, on r²SCAN's structures (with rVV10 in a layered host), with no spin–orbit coupling. Our own script unfolds their bands onto the host's. The rise of the absorption edge, or of the Fermi level over the valence edge, missed our check: for 10 donors in oxides and GaN, HSE06's was always above the measured one, by a median of 0.24 eV, or 82%, and the meta-GGAs' by 0.23 to 0.29 eV. It had the right order in 39 of the 41 pairs of one lab's samples that differ by over 0.05 eV. Between two shapes of cell, for 120 donors and acceptors in r²SCAN, the dopant's effect on the Fermi level differed by a median of 0.006 eV (2% of its depth), and for one in ten by over 0.04 eV (9%). Its effect on the mass differed by under 4% of the mass for nine in ten."], "members": [{"member": "S", "HSE06": 0.289, "r²SCAN": 0.281, "TASK": 0.293, "LAK": 0.271}, {"member": "Se", "HSE06": 0.289, "r²SCAN": 0.283, "TASK": 0.295, "LAK": 0.272}, {"member": "Te", "HSE06": 0.301, "r²SCAN": 0.294, "TASK": 0.306, "LAK": 0.284}], "agreement": {"margin": 0.03, "all methods": {"on_each_member's_sign": {"agree": 3, "disagree": 0}, "on_each_pair's_order": {"agree": 0, "disagree": 0, "too_close_to_tell": 3}}, "r²SCAN against HSE06": {"on_each_member's_sign": {"agree": 3, "disagree": 0}, "on_each_pair's_order": {"agree": 0, "disagree": 0, "too_close_to_tell": 3}, "mean_difference": -0.007, "mean_absolute_difference_as_percent_of_the_mean_size": 2.4, "mean_absolute_difference_in_changes_between_members_as_percent_of_their_mean_size": null}, "TASK against HSE06": {"on_each_member's_sign": {"agree": 3, "disagree": 0}, "on_each_pair's_order": {"agree": 0, "disagree": 0, "too_close_to_tell": 3}, "mean_difference": 0.005, "mean_absolute_difference_as_percent_of_the_mean_size": 1.7, "mean_absolute_difference_in_changes_between_members_as_percent_of_their_mean_size": null}, "LAK against HSE06": {"on_each_member's_sign": {"agree": 3, "disagree": 0}, "on_each_pair's_order": {"agree": 0, "disagree": 0, "too_close_to_tell": 3}, "mean_difference": -0.0173, "mean_absolute_difference_as_percent_of_the_mean_size": 5.9, "mean_absolute_difference_in_changes_between_members_as_percent_of_their_mean_size": null}}}, {"quantity": "the electrons' optical mass, in free electron masses", "methods_and_checks": ["Plane-wave PAW calculations in VASP 6.6.1 (our patched build) of ordered supercells with the undoped lattice, on r²SCAN's structures (with rVV10 in a layered host), with no spin–orbit coupling. Our own script unfolds their bands onto the host's. The masses missed our check against measured plasma energies: for 10 pairs of host and dopant, HSE06's median error was 32%, and the meta-GGAs' 19 to 34%. In HSE06, Mo in In₂O₃ got no mass, and counts as a miss. P in Ge was within 1%, Sn in In₂O₃ about 10% too light, C in GaAs 45% too heavy, and Nb in SrTiO₃ 65% too light. Two labs' masses for Al in ZnO themselves differ by a factor of 1.8. Between two shapes of cell, for 120 donors and acceptors in r²SCAN, the dopant's effect on the Fermi level differed by a median of 0.006 eV (2% of its depth), and for one in ten by over 0.04 eV (9%). Its effect on the mass differed by under 4% of the mass for nine in ten."], "members": [{"member": "S", "HSE06": 0.384, "r²SCAN": 0.396, "TASK": 0.37, "LAK": 0.406}, {"member": "Se", "HSE06": 0.38, "r²SCAN": 0.39, "TASK": 0.363, "LAK": 0.4}, {"member": "Te", "HSE06": 0.368, "r²SCAN": 0.375, "TASK": 0.349, "LAK": 0.381}], "agreement": {"margin": 0.03, "all methods": {"on_each_member's_sign": {"agree": 3, "disagree": 0}, "on_each_pair's_order": {"agree": 0, "disagree": 0, "too_close_to_tell": 3}}, "r²SCAN against HSE06": {"on_each_member's_sign": {"agree": 3, "disagree": 0}, "on_each_pair's_order": {"agree": 0, "disagree": 0, "too_close_to_tell": 3}, "mean_difference": 0.00967, "mean_absolute_difference_as_percent_of_the_mean_size": 2.6, "mean_absolute_difference_in_changes_between_members_as_percent_of_their_mean_size": null}, "TASK against HSE06": {"on_each_member's_sign": {"agree": 3, "disagree": 0}, "on_each_pair's_order": {"agree": 0, "disagree": 0, "too_close_to_tell": 3}, "mean_difference": -0.0167, "mean_absolute_difference_as_percent_of_the_mean_size": 4.4, "mean_absolute_difference_in_changes_between_members_as_percent_of_their_mean_size": null}, "LAK against HSE06": {"on_each_member's_sign": {"agree": 3, "disagree": 0}, "on_each_pair's_order": {"agree": 0, "disagree": 0, "too_close_to_tell": 3}, "mean_difference": 0.0183, "mean_absolute_difference_as_percent_of_the_mean_size": 4.9, "mean_absolute_difference_in_changes_between_members_as_percent_of_their_mean_size": null}}}, {"quantity": "the electrons' optical mass over that of the undoped host's rigid bands with as many, less one, in %", "methods_and_checks": ["Plane-wave PAW calculations in VASP 6.6.1 (our patched build) of ordered supercells with the undoped lattice, on r²SCAN's structures (with rVV10 in a layered host), with no spin–orbit coupling. Our own script unfolds their bands onto the host's. Between two shapes of cell, for 120 donors and acceptors in r²SCAN, the dopant's effect on the Fermi level differed by a median of 0.006 eV (2% of its depth), and for one in ten by over 0.04 eV (9%). Its effect on the mass differed by under 4% of the mass for nine in ten."], "members": [{"member": "S", "HSE06": 5.0, "r²SCAN": 7.0, "TASK": 7.0, "LAK": 8.0}, {"member": "Se", "HSE06": 4.0, "r²SCAN": 5.0, "TASK": 5.0, "LAK": 7.0}, {"member": "Te", "HSE06": 1.0, "r²SCAN": 1.0, "TASK": 1.0, "LAK": 2.0}], "agreement": {"margin": 8.0, "all methods": {"on_each_member's_sign": {"agree": 0, "disagree": 0, "too_close_to_tell": 3}, "on_each_pair's_order": {"agree": 0, "disagree": 0, "too_close_to_tell": 3}}, "r²SCAN against HSE06": {"on_each_member's_sign": {"agree": 0, "disagree": 0, "too_close_to_tell": 3}, "on_each_pair's_order": {"agree": 0, "disagree": 0, "too_close_to_tell": 3}, "mean_difference": 1.0, "mean_absolute_difference_as_percent_of_the_mean_size": null, "mean_absolute_difference_in_changes_between_members_as_percent_of_their_mean_size": null}, "TASK against HSE06": {"on_each_member's_sign": {"agree": 0, "disagree": 0, "too_close_to_tell": 3}, "on_each_pair's_order": {"agree": 0, "disagree": 0, "too_close_to_tell": 3}, "mean_difference": 1.0, "mean_absolute_difference_as_percent_of_the_mean_size": null, "mean_absolute_difference_in_changes_between_members_as_percent_of_their_mean_size": null}, "LAK against HSE06": {"on_each_member's_sign": {"agree": 0, "disagree": 0, "too_close_to_tell": 3}, "on_each_pair's_order": {"agree": 0, "disagree": 0, "too_close_to_tell": 3}, "mean_difference": 2.33, "mean_absolute_difference_as_percent_of_the_mean_size": null, "mean_absolute_difference_in_changes_between_members_as_percent_of_their_mean_size": null}}}, {"quantity": "the scattering potential for electrons, in eV Å³", "methods_and_checks": ["Plane-wave PAW calculations in VASP 6.6.1 (our patched build) of ordered supercells with the undoped lattice, on r²SCAN's structures (with rVV10 in a layered host), with no spin–orbit coupling. Our own script unfolds their bands onto the host's. The array folds host states near the conduction edge onto each other, and the dopant's self-consistent potential mixes them. The scattering potential is the root-mean-square matrix element between those that first become nearly level, about 0.01 eV from the edge and 0.66 Å⁻¹ apart, times the cell's volume. Where a second band is nearly level at the same wavevector, the mean includes the element with it too, which may be zero by symmetry. In the Born approximation the rate of scattering between them goes as its square. It isn't a mobility, and says nothing of scattering between other states. It's left out where the dopant mixes them strongly with further levels. It hasn't been checked against measurements."], "members": [{"member": "S", "HSE06": 7.0, "r²SCAN": 16.0, "TASK": 28.0, "LAK": 22.0}, {"member": "Se", "HSE06": 6.0, "TASK": 6.0, "LAK": 4.0}, {"member": "Te", "HSE06": 28.0, "r²SCAN": 27.0, "TASK": 27.0, "LAK": 31.0}], "agreement": {"margin": 10.0, "all methods": {"on_each_member's_sign": {"agree": 1, "disagree": 0, "too_close_to_tell": 2}, "on_each_pair's_order": {"agree": 1, "disagree": 0, "too_close_to_tell": 2}}, "TASK against HSE06": {"on_each_member's_sign": {"agree": 1, "disagree": 0, "too_close_to_tell": 2}, "on_each_pair's_order": {"agree": 1, "disagree": 0, "too_close_to_tell": 2}, "mean_difference": 6.67, "mean_absolute_difference_as_percent_of_the_mean_size": 53.7, "mean_absolute_difference_in_changes_between_members_as_percent_of_their_mean_size": 100.0}, "LAK against HSE06": {"on_each_member's_sign": {"agree": 1, "disagree": 0, "too_close_to_tell": 2}, "on_each_pair's_order": {"agree": 1, "disagree": 0, "too_close_to_tell": 2}, "mean_difference": 5.33, "mean_absolute_difference_as_percent_of_the_mean_size": 48.8, "mean_absolute_difference_in_changes_between_members_as_percent_of_their_mean_size": 77.3}, "r²SCAN against HSE06": {"on_each_member's_sign": {"agree": 1, "disagree": 0, "too_close_to_tell": 1}, "on_each_pair's_order": {"agree": 1, "disagree": 0}, "mean_difference": 4.0, "mean_absolute_difference_as_percent_of_the_mean_size": 28.6, "mean_absolute_difference_in_changes_between_members_as_percent_of_their_mean_size": 47.6}}}]}